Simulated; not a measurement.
{"formula": "C20H16Cl2O4", "space_group": "P-1", "property": "spin–orbit splittings at the band edges", "method": {"name": "r²SCAN with spin–orbit coupling", "program": "dft", "known_error": "In our tests on 11 semiconductors with no atom heavier than tellurium, r²SCAN's split-off energies were typically 5% under the measured ones (in Carrier and Wei, arXiv:cond-mat/0403409), while its gaps are usually too narrow, and its spin splittings have had only one test against measurement (Sakano et al., arXiv:1205.3005)."}, "notes": ["The bands, and so the gap, were made self-consistent with spin–orbit coupling, with no atom moved.", "The crystal has an inversion, which with time reversal keeps every level twofold, so no band's spins are split.", "Coordinates of k are in the reciprocal axes of the conventional cell.", "The remaining notes are on the crystal's structure and ground state.", "In a crystal of molecules, the gap in r²SCAN+rVV10 was typically 35 to 45% narrower than by G₀W₀ in our tests."], "values": {"r²SCAN_gap_without_the_coupling_eV": 2.37, "r²SCAN_gap_with_the_coupling_eV": 2.37, "valence_top_at": "near k = (0.14, 0.26, −0.22)", "conduction_bottom_at": "zone-boundary point k = (0, 0, 0.5)", "valence_spin_splitting_meV": 0, "valence_spin_splitting_coefficient_α_eV_Å": 0, "conduction_spin_splitting_meV": 0, "conduction_spin_splitting_coefficient_α_eV_Å": 0}, "structure": {"cell": {"a": 3.836, "b": 8.464, "c": 13.466, "alpha": 78.95, "beta": 86.91, "gamma": 76.59}, "sites": [["C", "2i", 0.0284, 0.0072, 0.4463], ["C", "2i", 0.1516, 0.1288, 0.385], ["C", "2i", 0.2528, 0.2692, 0.4156], ["C", "2i", 0.273, 0.1955, 0.9263], ["C", "2i", 0.3186, 0.1364, 0.8361], ["C", "2i", 0.3255, 0.3527, 0.9253], ["C", "2i", 0.416, 0.2285, 0.7469], ["C", "2i", 0.4262, 0.5186, 0.3511], ["C", "2i", 0.421, 0.4482, 0.8367], ["C", "2i", 0.4685, 0.3861, 0.7471], ["H", "2i", 0.0361, 0.0879, 0.5882], ["H", "2i", 0.1785, 0.1273, 0.3047], ["H", "2i", 0.1968, 0.1211, 0.995], ["H", "2i", 0.1976, 0.5924, 0.3863], ["H", "2i", 0.2918, 0.4006, 0.9952], ["H", "2i", 0.3573, 0.5161, 0.5938], ["H", "2i", 0.4503, 0.1793, 0.6775], ["H", "2i", 0.4639, 0.5701, 0.837], ["O", "2i", 0.2664, 0.2953, 0.501], ["O", "2i", 0.3319, 0.3723, 0.3328], ["Cl", "2i", 0.2561, 0.939, 0.835]], "relaxed_in": "r²SCAN+rVV10", "starting_structure": "a measured one from the Crystallography Open Database"}, "ground_state": {"method": "r²SCAN+rVV10", "program": "dft", "energy_above_hull_meV_per_atom": 241, "magnetic_order": "none"}, "notes_on_the_results": {"notes": ["Without the coupling, neither edge is a threefold level that lies clear of the other bands, so no split-off energy is given.", "The remaining notes are on the crystal's structure and ground state.", "Its volume ends 6% smaller than in the measured structure from which it began. The calculation leaves out thermal and zero-point expansion."]}, "run_times": {"this_property": ["r²SCAN single point, 2 runs (42 atoms): 5 s (24 k-points) and 15 s (108 k-points) on 16 vCPUs (AMD EPYC).", "r²SCAN single point with band energies, 2 runs (42 atoms, 24 k-points): 7 s (bands at 44 k-points) and 19 s (bands at 140 k-points) on 16 vCPUs (AMD EPYC).", "r²SCAN+SOC single point with band energies (42 atoms, 24 k-points, with a search for the band edges over many further k-points): 22 s on 16 vCPUs (AMD EPYC).", "Together these used 18 vCPU-minutes."]}}